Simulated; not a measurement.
{"material": "amorphous SiO₂/largely crystalline HfO₂ with an oxide layer of 75% Y and 25% Li", "family": "dipole layers between amorphous silica and largely crystalline hafnia", "design": {"dopant": "Li", "codopant": "Y", "share": 75}, "added_cations_1e14_per_cm2": {"Li": 1.81, "Y": 5.44}, "method": "Learned potentials made this structure. NEP89 quenched the two films, and PET-MAD relaxed them, and then, with every mass set to 25 u, melted the middle of the stack at 5000 K, held it at 3200 K for 4.5 ps, cooled it to 1400 K in 9 ps and then to 100 K, and relaxed it. r²SCAN at 500 eV (PAW, Γ point, dipole correction) then relaxed it for up to 12 steps, towards 0.12 eV/Å. Atoms tagged 0 stayed where the potentials put them, and those tagged 2 moved as one body. The undoped stacks' and crystalline oxides' values were calculated beforehand in the DFT code, with the same PAW files. A threshold shift is the vacuum step of a blank, which is the same stack with a layer of HfO₂, less this stack's.", "check_against_measurements": "This method missed its check: for six elements, differences between mean shifts were 0.32 V off, where 0.25 was allowed and predicting no change gives 0.44. That supports a large change's direction, and not its size. The other quantities are unchecked. No measured shift was compared for Li. Measured with Y alone, in other stacks: −0.14 V for 0.1 nm of its oxide, and −0.22 V for 0.7 nm (Zheng et al., IEEE Transactions on Electron Devices, 2022).", "limits": "There is no silicon channel, gate metal or fixed charge, and the layer was put at the interface by hand. The potentials have no explicit long-range electrostatics. PET-MAD's energies favour large dipoles more than r²SCAN's do, so it probably exaggerates differences between layers. The slab's free faces can set its gap. The melt's height is fixed by an assumed volume for each oxide, which the added thickness mostly repeats.", "note": "This is one small glass. Its step scatters from glass to glass by 0.6 to 1.2 V, depending on the layer, so only the mean of many is a prediction. A state's shares are as the DFT code divides it among the atoms, and another division would give other shares.", "zero_of_the_shifts": "The blank only adds HfO₂ to HfO₂, which should shift nothing, yet its vacuum step lies 0.26 ± 0.05 V from that of the stack with no layer, for an unknown cause. So the zero of these shifts is unsure by about that much, and those from the blank were mostly more negative than the measured ones.", "threshold_shift_of_all_cells_V": {"mean": -0.529, "standard_error": 0.073, "cells": 128, "mean_from_the_stack_with_no_layer": -0.265}, "r2SCAN": {"vacuum_step_hafnia_less_silica_eV": -1.187, "slab_gap_eV": 3.889, "highest_filled_state_shares": {"O": 0.95, "Si": 0.03, "Hf": 0.0, "Y": 0.02, "Li": 0.01}, "lowest_empty_state_shares": {"O": 0.4, "Si": 0.0, "Hf": 0.6, "Y": 0.0, "Li": 0.0}, "threshold_shift_V": 0.639, "largest_force_left_eV_per_angstrom": 0.057, "dopants": {"Li": {"effective_coordination_number": 2.87, "oxygen_bond_angstrom": 1.9, "share_of_its_oxygens_on_Si": 0.67, "share_of_its_oxygens_on_Hf": 0.33}, "Y": {"effective_coordination_number": 5.66, "oxygen_bond_angstrom": 2.277, "share_of_its_oxygens_on_Si": 0.67, "share_of_its_oxygens_on_Hf": 0.38}}, "Si_O_Si_bridges": 39, "oxygens_on_one_Si": 18, "O_O_bonds": 0}, "structure_from_the_learned_potentials": {"cell_angstrom": [10.5, 10.5, 29.0], "elements": "O O Si Si O O O O O Si O O O Si Si Si O O Si O Si O O Si O Si O Si O O O O O O O Si Si O Si O Si Si Si O O O Si Si O Si O O O O Si O O Si O O O O O O Si O O O O O Si O Hf O O O O Hf Hf Hf O O O O O Hf O Hf O Hf O O O O Hf Hf O O Hf O O O Hf Hf Hf O O O O Hf O O Hf O O Hf Hf O O O O O O O O Hf O Hf O O O O Hf O O O Hf Hf O Hf O O Hf O Y O O O O Y Y O Y O O Y Li O Y Li O O", "tags": "010111000101001111101011001110110110000000100001010000011011101101010011221212221111212121112222121211121222112221121122122111121112122122211212111111111111111111", "positions_angstrom": [[4.548, 9.423, 6.474], [9.803, 3.491, 9.545], [1.286, 8.733, 9.083], [0.647, 2.586, 9.959], [5.355, 0.548, 15.365], [3.853, 0.043, 10.237], [8.358, 1.677, 8.644], [8.595, 7.397, 7.937], [8.01, 4.345, 7.749], [4.436, 6.503, 10.491], [7.079, 8.586, 5.984], [0.323, 1.626, 11.228], [4.397, 6.359, 8.861], [4.321, 5.8, 7.364], [8.618, 9.088, 11.597], [6.134, 6.371, 15.187], [8.888, 8.828, 10.015], [7.955, 6.073, 12.678], [9.468, 6.434, 12.103], [0.946, 1.65, 8.626], [9.377, 7.409, 9.358], [2.76, 8.645, 8.395], [5.994, 1.378, 9.893], [5.506, 1.95, 16.121], [8.089, 6.135, 5.758], [7.242, 4.876, 6.404], [9.583, 7.734, 15.87], [4.363, 1.551, 9.914], [8.936, 0.025, 12.124], [6.336, 0.711, 5.502], [5.969, 6.61, 11.001], [3.907, 5.189, 11.279], [6.229, 2.314, 7.541], [3.712, 7.907, 10.967], [5.922, 3.793, 12.565], [0.662, 1.818, 7.015], [0.393, 9.435, 6.408], [3.767, 2.085, 8.476], [6.037, 2.273, 5.944], [2.039, 2.406, 6.439], [8.977, 3.139, 8.213], [6.831, 1.205, 8.542], [3.128, 9.422, 11.148], [0.237, 0.528, 6.109], [6.647, 10.227, 7.921], [4.456, 2.57, 5.803], [3.451, 2.866, 7.058], [9.844, 9.272, 16.201], [1.895, 8.942, 5.966], [4.385, 3.837, 12.107], [9.952, 2.892, 6.93], [6.951, 3.549, 5.432], [3.434, 4.455, 7.34], [9.718, 8.455, 5.815], [8.378, 7.651, 6.35], [4.079, 2.497, 11.178], [3.344, 3.608, 13.361], [3.227, 8.516, 6.821], [8.556, 10.014, 16.904], [9.732, 8.056, 12.334], [2.905, 9.957, 12.653], [3.613, 6.975, 6.494], [6.788, 2.827, 15.635], [5.937, 7.172, 13.76], [6.135, 9.835, 6.423], [9.147, 6.257, 10.496], [0.512, 7.299, 9.259], [10.468, 5.572, 12.992], [0.296, 9.447, 8.021], [5.799, 5.492, 6.798], [6.682, 7.087, 12.357], [1.546, 9.367, 10.566], [1.232, 0.224, 22.038], [5.066, 8.978, 21.559], [8.988, 0.119, 19.615], [10.363, 0.228, 23.511], [0.984, 7.312, 19.842], [9.069, 1.974, 23.138], [1.231, 7.224, 22.037], [9.069, 8.972, 23.141], [0.366, 3.782, 19.808], [1.345, 3.958, 15.131], [6.2, 3.658, 19.943], [0.502, 9.241, 17.517], [5.112, 7.227, 23.517], [7.189, 7.049, 18.103], [7.923, 0.224, 23.567], [4.772, 5.212, 19.366], [2.344, 1.974, 21.754], [10.162, 5.672, 19.41], [0.711, 1.665, 17.686], [3.74, 0.379, 19.11], [10.364, 7.227, 23.512], [7.923, 3.725, 23.565], [3.816, 8.973, 23.142], [6.48, 7.224, 22.043], [3.484, 5.242, 17.618], [10.316, 5.48, 21.554], [2.149, 0.11, 17.796], [7.592, 1.974, 21.755], [0.653, 5.837, 17.742], [8.45, 2.29, 18.364], [7.686, 3.857, 17.261], [1.231, 3.724, 22.038], [4.685, 8.93, 19.368], [7.923, 7.223, 23.568], [5.112, 0.226, 23.516], [7.592, 5.475, 21.754], [3.756, 7.048, 19.441], [4.86, 2.074, 19.555], [7.594, 8.974, 21.755], [5.112, 3.726, 23.517], [3.816, 5.474, 23.143], [9.304, 3.813, 16.129], [8.533, 5.356, 18.331], [3.816, 1.973, 23.144], [7.462, 0.357, 18.359], [8.908, 7.645, 19.113], [10.317, 8.979, 21.555], [5.066, 5.479, 21.56], [3.221, 8.81, 17.794], [10.363, 3.726, 23.51], [2.671, 3.725, 23.565], [6.22, 7.162, 19.832], [4.119, 2.765, 15.95], [10.221, 1.91, 19.376], [3.631, 3.562, 19.572], [6.481, 0.223, 22.044], [6.209, 0.335, 19.986], [6.247, 9.139, 18.118], [2.187, 6.482, 15.796], [2.671, 0.224, 23.566], [3.206, 4.651, 15.658], [10.316, 1.979, 21.553], [2.345, 8.975, 21.751], [1.046, 0.218, 19.852], [9.068, 5.474, 23.14], [6.48, 3.725, 22.043], [5.065, 1.98, 21.559], [2.388, 6.902, 17.797], [6.157, 7.493, 16.336], [2.67, 7.224, 23.565], [10.256, 9.017, 19.482], [2.344, 5.475, 21.753], [0.561, 10.407, 12.741], [6.143, 5.259, 17.845], [7.517, 5.511, 15.402], [9.429, 2.815, 13.43], [10.356, 10.233, 14.999], [0.154, 2.068, 15.495], [7.657, 3.903, 13.855], [4.919, 5.346, 15.081], [10.471, 5.744, 15.595], [1.637, 3.666, 10.566], [5.918, 1.786, 17.725], [3.445, 1.201, 14.199], [9.043, 1.81, 11.811], [1.401, 1.601, 13.709], [1.057, 3.546, 12.681], [5.657, 9.286, 16.145], [2.468, 0.578, 15.982], [7.159, 8.591, 12.027]]}, "structure_after_r2SCAN": {"cell_angstrom": [10.5, 10.5, 29.0], "elements": "O O Si Si O O O O O Si O O O Si Si Si O O Si O Si O O Si O Si O Si O O O O O O O Si Si O Si O Si Si Si O O O Si Si O Si O O O O Si O O Si O O O O O O Si O O O O O Si O Hf O O O O Hf Hf Hf O O O O O Hf O Hf O Hf O O O O Hf Hf O O Hf O O O Hf Hf Hf O O O O Hf O O Hf O O Hf Hf O O O O O O O O Hf O Hf O O O O Hf O O O Hf Hf O Hf O O Hf O Y O O O O Y Y O Y O O Y Li O Y Li O O", "tags": "010111000101001111101011001110110110000000100001010000011011101101010011221212221111212121112222121211121222112221121122122111121112122122211212111111111111111111", "positions_angstrom": [[4.548, 9.423, 6.474], [9.798, 3.521, 9.531], [1.286, 8.733, 9.083], [0.641, 2.609, 9.928], [5.104, 0.673, 15.225], [3.821, 0.069, 10.251], [8.358, 1.677, 8.644], [8.595, 7.397, 7.937], [8.01, 4.345, 7.749], [4.363, 6.552, 10.472], [7.079, 8.586, 5.984], [0.25, 1.674, 11.182], [4.397, 6.359, 8.861], [4.321, 5.8, 7.364], [8.518, 9.2, 11.488], [5.825, 6.507, 15.036], [8.889, 8.894, 9.94], [7.853, 6.229, 12.67], [9.362, 6.57, 12.083], [0.946, 1.65, 8.626], [9.376, 7.451, 9.342], [2.76, 8.645, 8.395], [5.983, 1.388, 9.89], [5.223, 2.078, 15.977], [8.089, 6.135, 5.758], [7.242, 4.876, 6.404], [9.29, 7.867, 15.612], [4.35, 1.565, 9.917], [8.805, 0.145, 11.996], [6.336, 0.711, 5.502], [5.902, 6.631, 10.953], [3.765, 5.268, 11.239], [6.229, 2.314, 7.541], [3.654, 7.957, 10.967], [5.752, 3.933, 12.518], [0.662, 1.818, 7.015], [0.393, 9.435, 6.408], [3.767, 2.085, 8.476], [6.037, 2.273, 5.944], [2.039, 2.406, 6.439], [8.977, 3.139, 8.213], [6.831, 1.205, 8.542], [3.06, 9.468, 11.155], [0.237, 0.528, 6.109], [6.647, 10.227, 7.921], [4.456, 2.57, 5.803], [3.451, 2.866, 7.058], [9.484, 9.396, 16.023], [1.895, 8.942, 5.966], [4.226, 3.912, 12.048], [9.952, 2.892, 6.93], [6.951, 3.549, 5.432], [3.434, 4.455, 7.34], [9.718, 8.455, 5.815], [8.378, 7.651, 6.35], [4.035, 2.524, 11.161], [3.146, 3.669, 13.261], [3.227, 8.516, 6.821], [8.159, 10.088, 16.72], [9.613, 8.192, 12.29], [2.776, 10.023, 12.64], [3.613, 6.975, 6.494], [6.503, 2.934, 15.473], [5.771, 7.358, 13.63], [6.135, 9.835, 6.423], [9.08, 6.332, 10.488], [0.512, 7.299, 9.259], [10.372, 5.71, 12.949], [0.296, 9.447, 8.021], [5.799, 5.492, 6.798], [6.58, 7.213, 12.274], [1.496, 9.407, 10.544], [0.772, 0.34, 21.865], [4.606, 9.094, 21.386], [8.596, 0.232, 19.437], [9.903, 0.344, 23.338], [0.571, 7.432, 19.692], [8.608, 2.089, 22.965], [0.771, 7.34, 21.864], [8.608, 9.088, 22.968], [-0.016, 3.893, 19.639], [1.072, 4.07, 14.988], [5.786, 3.766, 19.776], [0.115, 9.365, 17.343], [4.652, 7.343, 23.344], [6.797, 7.156, 17.961], [7.463, 0.339, 23.393], [4.374, 5.308, 19.188], [1.883, 2.09, 21.581], [9.799, 5.784, 19.232], [0.355, 1.775, 17.517], [3.342, 0.49, 18.954], [9.904, 7.342, 23.338], [7.463, 3.84, 23.392], [3.356, 9.088, 22.969], [6.02, 7.34, 21.87], [3.135, 5.347, 17.435], [9.856, 5.596, 21.38], [1.781, 0.218, 17.622], [7.131, 2.09, 21.581], [0.294, 5.962, 17.569], [8.106, 2.399, 18.16], [7.351, 3.996, 17.09], [0.771, 3.84, 21.864], [4.286, 9.042, 19.192], [7.463, 7.339, 23.394], [4.652, 0.342, 23.342], [7.132, 5.591, 21.58], [3.366, 7.142, 19.263], [4.458, 2.18, 19.378], [7.134, 9.089, 21.582], [4.652, 3.842, 23.344], [3.355, 5.589, 22.97], [8.971, 3.949, 15.924], [8.163, 5.463, 18.196], [3.356, 2.088, 22.97], [7.083, 0.458, 18.194], [8.521, 7.777, 18.897], [9.857, 9.094, 21.381], [4.605, 5.594, 21.386], [2.826, 8.915, 17.648], [9.903, 3.841, 23.336], [2.211, 3.841, 23.392], [5.815, 7.29, 19.671], [3.849, 2.904, 15.81], [9.842, 2.017, 19.192], [3.225, 3.661, 19.362], [6.021, 0.339, 21.87], [5.809, 0.453, 19.81], [5.854, 9.261, 17.958], [1.871, 6.612, 15.622], [2.211, 0.339, 23.392], [2.92, 4.767, 15.491], [9.856, 2.095, 21.379], [1.885, 9.09, 21.578], [0.638, 0.325, 19.688], [8.608, 5.59, 22.966], [6.02, 3.84, 21.87], [4.605, 2.095, 21.386], [2.034, 7.012, 17.607], [5.808, 7.616, 16.192], [2.21, 7.34, 23.391], [9.867, 9.131, 19.306], [1.883, 5.59, 21.579], [0.406, 10.478, 12.69], [5.773, 5.36, 17.687], [7.166, 5.616, 15.312], [9.254, 2.959, 13.265], [10.032, 10.401, 14.874], [-0.152, 2.208, 15.343], [7.483, 4.016, 13.764], [4.567, 5.553, 14.852], [10.196, 5.876, 15.411], [1.635, 3.686, 10.522], [5.583, 1.918, 17.58], [3.229, 1.308, 14.068], [8.932, 1.925, 11.664], [1.185, 1.703, 13.634], [0.881, 3.646, 12.595], [5.451, 9.427, 15.94], [2.236, 0.672, 15.856], [7.049, 8.697, 11.864]]}, "run_times": ["melt and quench of 2 cells with the learned potential PET-MAD, 64 runs (162 atoms): 1,920 to 5,790 s each on 4 vCPUs (AMD EPYC, Intel Xeon).", "r²SCAN relaxation, 128 runs (162 atoms): 92 to 1,271 s each on 16 vCPUs (AMD EPYC, Intel Xeon).", "HSE06 single point, 4 runs (162 atoms): 438 to 804 s each on 16 vCPUs (AMD EPYC, Intel Xeon)."]}